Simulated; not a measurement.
{"formula": "Ti3Cu2Ga", "space_group": "P4/mmm", "property": "plasma frequency and Fermi velocity", "method": {"name": "r²SCAN", "program": "The DFT code and BoltzTraP2 26.3.1", "known_error": "In our tests on 28 metals, its plasma frequencies missed the measured ones by 13% in the median and were mostly too high, most of all in the magnets Fe and FeSn, at 1.7 and 2.6 times the measured."}, "notes": ["BoltzTraP2 interpolated the bands from 2028 irreducible k-points. The sums over the Fermi surface are at 300 K, without spin–orbit coupling. The plasma frequency is Drude's, unscreened. All electrons are taken to have one mean free path λ, which isn't calculated. Correlations that make electrons heavier are left out.", "These are the figures of the magnetic order that is given, and can change much with that order.", "The remaining notes are on the crystal's structure and ground state.", "r²SCAN can give a metal moments that are too large, or that the real one lacks, and can choose the wrong order."], "caution": "The crystal's structure or ground state is in some doubt; see the notes after the results.", "values": {"plasma_frequency_eV": 4.25, "rms_fermi_velocity_1e5_m_per_s": 4.15, "resistivity_times_mean_free_path_1e-16_ohm_m2": 11.8, "lowest_plasma_frequency_eV": 2.48, "highest_plasma_frequency_eV": 4.89, "resistivity_times_mean_free_path_along_best_axis_1e-16_ohm_m2": 8.68, "resistivity_times_mean_free_path_along_worst_axis_1e-16_ohm_m2": 41.2}, "structure": {"cell": {"a": 2.793, "c": 11.297}, "sites": [["Ti", "1a", 0, 0, 0], ["Ti", "2g", 0, 0, 0.3245], ["Cu", "2h", 0.5, 0.5, 0.162], ["Ga", "1d", 0.5, 0.5, 0.5]], "relaxed_in": "r²SCAN", "starting_structure": "a calculated one from the Alexandria database"}, "ground_state": {"method": "r²SCAN", "program": "dft", "energy_above_hull_meV_per_atom": 72, "magnetic_order": "antiferromagnetic", "kind_of_order_is_decided_in_this_method": false}, "notes_on_the_results": {"notes": ["The plasma frequency is 4.89 eV in the ab plane and 2.48 along c, with a root mean square of 4.25. On their own k-mesh, these sums have 0.59 states per eV and atom at the Fermi level.", "The resistivity times λ is 8.68 × 10⁻¹⁶ Ω m² in the ab plane and 41.2 along c, with a harmonic mean of 11.8.", "The remaining notes are on the crystal's structure and ground state.", "The magnetic order is undecided, since the lowest states are too close to rank with confidence."]}, "run_times": {"this_property": ["r²SCAN single point with band energies, 13 runs (12 atoms, 648 k-points, spin-polarised): from 20 s (bands at 64 k-points) to 53 s (bands at 507 k-points) on 16 vCPUs, summing to 8.8 min.", "BoltzTraP2, band interpolation and Boltzmann transport, 5 runs (12 atoms, 20 bands): from 8 s (64 irreducible k-points) to 33 s (2,028 irreducible k-points) on 4 vCPUs (AMD EPYC), summing to 72 s.", "Together these used 2.4 vCPU-hours."]}}